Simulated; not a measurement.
{"formula": "C16H18O3", "space_group": "P2_1", "property": "spin–orbit splittings at the band edges", "method": {"name": "r²SCAN with spin–orbit coupling", "program": "dft", "known_error": "In our tests on 11 semiconductors with no atom heavier than tellurium, r²SCAN's split-off energies were typically 5% under the measured ones (in Carrier and Wei, arXiv:cond-mat/0403409), while its gaps are usually too narrow, and its spin splittings have had only one test against measurement (Sakano et al., arXiv:1205.3005)."}, "notes": ["The bands, and so the gap, were made self-consistent with spin–orbit coupling, with no atom moved.", "Coordinates of k are in the reciprocal axes of the conventional cell.", "The remaining notes are on the crystal's structure and ground state.", "In a crystal of molecules, the gap in r²SCAN+rVV10 was typically 35 to 45% narrower than by G₀W₀ in our tests."], "values": {"r²SCAN_gap_without_the_coupling_eV": 2.71, "r²SCAN_gap_with_the_coupling_eV": 2.71, "valence_top_at": "near k = (0.5, 0.29, −0.5)", "conduction_bottom_at": "zone-boundary point k = (0, 0, 0.5)", "valence_spin_splitting_meV": 0, "conduction_spin_splitting_meV": 0, "conduction_spin_splitting_coefficient_α_eV_Å": "under 0.05"}, "structure": {"cell": {"a": 8.648, "b": 5.01, "c": 14.232, "beta": 104.68}, "sites": [["C", "2a", 0.0095, 0, 0.1743], ["C", "2a", 0.0285, 0.1694, 0.706], ["C", "2a", 0.058, 0.6496, 0.9142], ["C", "2a", 0.0828, 0.2999, 0.7949], ["C", "2a", 0.1244, 0.9596, 0.6705], ["C", "2a", 0.1237, 0.7423, 0.3512], ["C", "2a", 0.1631, 0.0684, 0.2303], ["C", "2a", 0.1919, 0.5713, 0.9783], ["C", "2a", 0.191, 0.4374, 0.5093], ["C", "2a", 0.2149, 0.9377, 0.3191], ["C", "2a", 0.2219, 0.6524, 0.4439], ["C", "2a", 0.2523, 0.2545, 0.8558], ["C", "2a", 0.2709, 0.3156, 0.964], ["C", "2a", 0.3584, 0.7973, 0.4599], ["C", "2a", 0.3666, 0.4247, 0.8144], ["C", "2a", 0.3865, 0.3677, 0.2514], ["H", "2a", -0.0042, 0.8284, 0.9269], ["H", "2a", 0.091, 0.7589, 0.6887], ["H", "2a", 0.1054, 0.9689, 0.592], ["H", "2a", 0.0932, 0.4862, 0.5422], ["H", "2a", 0.1602, 0.2499, 0.4697], ["H", "2a", 0.2143, 0.1532, 0.9955], ["H", "2a", 0.2523, 0.9811, 0.7022], ["H", "2a", 0.241, 0.6829, 0.0446], ["H", "2a", 0.2832, 0.044, 0.8517], ["H", "2a", 0.2976, 0.4028, 0.5683], ["H", "2a", 0.3602, 0.4686, 0.3134], ["H", "2a", 0.3432, 0.6363, 0.8225], ["H", "2a", 0.3495, 0.3839, 0.7371], ["H", "2a", 0.4253, 0.5108, 0.2047], ["H", "2a", 0.4646, 0.7993, 0.5193], ["H", "2a", 0.4799, 0.2196, 0.2766], ["H", "2a", 0.4915, 0.3879, 0.8516], ["H", "2a", 0.4839, 0.1571, 0.0085], ["O", "2a", 0.2456, 0.2487, 0.1916], ["O", "2a", 0.3593, 0.971, 0.3857], ["O", "2a", 0.4357, 0.3306, 0.0158]], "relaxed_in": "r²SCAN+rVV10", "starting_structure": "a measured one from the Crystallography Open Database"}, "ground_state": {"method": "r²SCAN+rVV10", "program": "dft", "energy_above_hull_meV_per_atom": 183, "magnetic_order": "none"}, "notes_on_the_results": {"notes": ["Without the coupling, neither edge is a threefold level that lies clear of the other bands, so no split-off energy is given.", "Spins at the valence edge: the band's two branches lie within 1 meV of each other. The edge is a valley away from the k-points at which time reversal makes them meet, so it has no linear coefficient.", "Spins at the conduction edge: the band's two branches lie within 1 meV of each other. Near the zone-boundary point k = (0, 0, 0.5) they have no splitting that is linear in k, or one with a coefficient under 0.05 eV Å.", "The remaining notes are on the crystal's structure and ground state.", "Its volume ends 5% smaller than in the measured structure from which it began. The calculation leaves out thermal and zero-point expansion."]}, "run_times": {"this_property": ["r²SCAN single point, 2 runs (74 atoms): 18 s (18 k-points) and 42 s (60 k-points) on 16 vCPUs (Intel Xeon).", "r²SCAN single point with band energies, 3 runs (74 atoms, 18 k-points): from 20 s (bands at 15 k-points) to 30 s (bands at 41 k-points) on 16 vCPUs, summing to 71 s.", "r²SCAN+SOC single point with band energies (74 atoms, 18 k-points, with a search for the band edges over many further k-points): 8.2 min on 16 vCPUs (Intel Xeon).", "Together these used 2.8 vCPU-hours."]}}